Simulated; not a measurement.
{"property": "hyperfine couplings of a paramagnetic defect, as ESR and ENDOR would see them", "host": "4H-SiC", "formula": "SiC", "defect": "an interstitial B", "symbol": "B_i", "charge": 2, "spin_S": "1/2", "method": "Every coupling is calculated by DFT, and not measured, in the plane-wave PAW program VASP 6.6.1 (a patched build), with the tensors as in Szász, Hornos, Marsman and Gali (Phys. Rev. B 88, 075202). Each is under its method's name: the screened hybrid HSE06; DD-PBE0, an unscreened hybrid with a share of 1/ε∞ = 0.151 of exact exchange (with ε∞ from r²SCAN in our DFT code); the meta-GGA r²SCAN; or the GGA PBEsol. With less exact exchange a trapped carrier tends to spread further. The cell has 160 sites, on r²SCAN's lattice from our DFT code, with the Γ point alone, a cutoff of 400 eV and the PAW files B, C and Si_GW. The starting structure and the spin came from an earlier search over sites, shapes and spins, in r²SCAN and HSE06 in our DFT code. HSE06 relaxed it at that spin, aiming at forces under 0.05 eV/Å. Each method was then made self-consistent at that one structure and spin, from HSE06's orbitals. To show the one k-point's error, which is probably smaller in the hybrids, PBEsol was also run on a 2×2×2 Monkhorst–Pack mesh. The contact term includes VASP's perturbative term for the core's polarisation at B and C, which VASP finds with a GGA's potential in every method. It leaves out the frozen core's polarisation at Si. The calculation is scalar-relativistic, with no spin–orbit coupling, and so has no g shift and no orbital term. It has no vibrations either. Nuclear spins, moments and abundances are from EasySpin's table, after Stone (IAEA INDC(NDS)-0658 and 0650).", "lab_check": "For nuclei other than transition-metal guests' own, the method passed its check against 73 measured couplings of 45 centres: HSE06's median error in a coupling's size was 7%, with 65 within 30%. DD-PBE0's was 7%, r²SCAN's 10% and PBEsol's 19%. HSE06's median error in 16 measured quadrupole couplings' sizes was 8%, and 58 of 71 centres had the point group of their source's model. Signs weren't checked, and many of the measured values were read from abstracts or from others' tables. Another 8 measured centres have no finished calculation.", "known_error": "In tests in HSE06 on a few centres, the largest coupling of the atom with the most spin changed by up to 7% in a cell twice as large (5 centres, in SiC, AlN, Si₃N₄ and HfO₂), by up to 3% with a higher cutoff and finer grids (9 centres), and by under 1% when relaxed further (10). In the first two of those tests, weaker couplings changed by up to 11% and 6%. All of those were at the Γ point. For five more centres in smaller cells of InGaZnO₄, In₂O₃ and ZnO, three of them at a mean-value point, the higher cutoff and finer grids changed none by over 4%. In narrower gaps the spin reaches further, and the errors are larger: for Se⁺ in Si, in PBEsol, 512 sites on a mesh changed the nearest Si's coupling by about 20%, and a weaker one by over a factor of two. Each PAW file was tested on a few small radicals or free ions, against all-electron X2C in PySCF in the same functional, with the coupling's operator by our own code. Each isotope below has VASP's error in a for the worst test with s-like spin, and for the worst with pure p or d spin, whose a comes from polarisation alone, where there was such a test. Those errors are percentages of the all-electron HSE06 value, and a positive one lies on the side away from zero. With p or d spin, much of r²SCAN's and PBEsol's difference from HSE06 in a is this error in the core's treatment, so b and the atoms' spins compare the functionals more fairly. The field gradients weren't tested in that way. Quadrupole couplings of B, Zn, Ga, Ge and In may be somewhat off. Searching 47 defects again, with three times the random moves, found a state that was over 0.1 eV lower at 5 of their 154 stable charges (3%), all in oxides.", "definitions": "Couplings are for H = S·A·I, with the state's whole spin S, and include the sign of the isotope's magnetic moment. The isotropic part a is the contact term. The axial part b is half of the dipolar principal value of largest size, so an axial tensor has a + 2b along its axis and a − b across it. At g = 2, 28.0 MHz splits a line by 1 mT. Vzz is the electric field gradient's principal value of largest size, and η is |Vxx − Vyy|/|Vzz|. In the methods other than HSE06, b and Vzz are from the principal values whose axes lie nearest to HSE06's. An atom's spin is the net spin, in electrons, of all the space that is nearer to it than to any other atom, so a vacancy's is shared among its neighbours. The parts by angular momentum are those within its PAW sphere, which misses much of a diffuse orbital and can take in some of a neighbour's. Places are in Å from the defect's middle. They and the axes are in the Cartesian frame of the primitive cell below. A small v is a vacancy.", "structure_in_HSE06": {"in_words": "One B lies between the sites, with 3 C at 1.66 to 1.67 Å and 3 Si at 2.15 Å.", "atoms_as_element_x_y_z_spin": ["B 0.00 0.00 0.00 0.43", "C 1.43 0.82 0.23 0.05", "C -1.43 0.83 0.23 0.05", "C 0.00 -1.65 0.23 0.05", "Si 1.66 -0.96 0.97 0.01", "Si 0.00 1.92 0.97 0.01", "Si -1.66 -0.96 0.97 0.01", "Si -1.52 0.88 -1.71 0.04", "Si 0.00 -1.76 -1.71 0.04", "Si 1.53 0.88 -1.71 0.04"]}, "spin_on_all_atoms_by_element": {"HSE06": {"B": 0.43, "C": 0.31, "Si": 0.26}, "DD-PBE0": {"B": 0.41, "C": 0.32, "Si": 0.26}, "r²SCAN": {"B": 0.44, "C": 0.31, "Si": 0.25}, "PBEsol": {"B": 0.37, "C": 0.35, "Si": 0.28}, "PBEsol on the mesh": {"B": 0.37, "C": 0.35, "Si": 0.28}}, "isotopes": {"¹¹B": {"I": "3/2", "γ/2π_MHz/T": 13.663, "Q_barn": 0.04059, "natural_abundance_percent": 80.1, "tests_on_radicals": {"with s-like spin": {"all_electron_a_in_HSE06_MHz": 375, "VASP's_error_percent": {"HSE06": 1, "r²SCAN": 2, "PBEsol": 4}}, "with pure p spin": {"all_electron_a_in_HSE06_MHz": -22.0, "VASP's_error_percent": {"HSE06": 99, "r²SCAN": -81, "PBEsol": 5}}, "VASP's_error_in_b_in_HSE06_percent": 2}}, "²⁹Si": {"I": "1/2", "γ/2π_MHz/T": -8.465, "natural_abundance_percent": 4.6832, "tests_on_radicals": {"with s-like spin": {"all_electron_a_in_HSE06_MHz": -416, "VASP's_error_percent": {"HSE06": 1, "r²SCAN": -5, "PBEsol": 2}}, "with pure p spin": {"all_electron_a_in_HSE06_MHz": -145, "VASP's_error_percent": {"HSE06": 3, "r²SCAN": -15, "PBEsol": 8}}, "VASP's_error_in_b_in_HSE06_percent": -1}}, "¹³C": {"I": "1/2", "γ/2π_MHz/T": 10.708, "natural_abundance_percent": 1.07, "tests_on_radicals": {"with s-like spin": {"all_electron_a_in_HSE06_MHz": 288, "VASP's_error_percent": {"HSE06": 1, "r²SCAN": 9, "PBEsol": 5}}, "with pure p spin": {"all_electron_a_in_HSE06_MHz": 83.2, "VASP's_error_percent": {"HSE06": 5, "r²SCAN": 40, "PBEsol": 19}}, "VASP's_error_in_b_in_HSE06_percent": 3}}}, "about_the_shells": "No symmetry was imposed on the runs. The approximate point group has those of the crystal's operations that keep the nearby atoms within 0.07 Å (0.2 Å in a flexible network, if its bonds match), and the main spins and their couplings within 15%, in HSE06 or on a mesh if one was run. Spins and tensors are averaged over it, since the supercell and its k-point often have less symmetry than the defect. Where they split like nuclei by more than that, the group found is too low. A shell is the nuclei of one element that lie about as far from the defect's middle and whose principal values match within about 5% of the largest, by symmetry or by chance. Its values are their mean, and its place, neighbours and axis are those of one of them. Only the defect's own atoms, those with the most spin and the most strongly coupled are given, and none that lies nearly as close to the defect's image in the next cell. The values are for one frozen structure, whose spin can be gathered on fewer atoms than ESR finds. A real centre that hops or tunnels between like distortions shows their average, and one on another of the host's sites may differ.", "approximate_point_group": "C3v", "shells": [{"nucleus": "¹¹B", "count": 1, "role": "the defect's own and the one with the most spin in HSE06", "place_Å": "0.00 0.00 0.00", "neighbours": "3 C at 1.66 to 1.67 Å and 3 Si at 2.15 Å", "spin_on_each_atom": {"HSE06": 0.431, "DD-PBE0": 0.415, "r²SCAN": 0.442, "PBEsol": 0.37, "PBEsol on the mesh": 0.372}, "spin_in_its_sphere_in_HSE06": {"s": 0.055, "p": 0.218}, "isotropic_a_MHz": {"HSE06": 249, "DD-PBE0": 237, "r²SCAN": 284, "PBEsol": 207, "PBEsol on the mesh": 202}, "core's_part_of_a_in_HSE06_MHz": -35.0, "axial_b_MHz": {"HSE06": 28.8, "DD-PBE0": 27.9, "r²SCAN": 30.1, "PBEsol": 24.6, "PBEsol on the mesh": 25.0}, "principal_values_in_HSE06_MHz": [306, 220, 220], "axis_of_b_in_HSE06": "0.00 0.00 1.00", "quadrupole_coupling_eQVzz/h_MHz": {"HSE06": -0.43, "DD-PBE0": -0.41, "r²SCAN": -0.46, "PBEsol": -0.32, "PBEsol on the mesh": -0.37}, "η_in_HSE06": 0.0}, {"nucleus": "²⁹Si", "count": 3, "place_Å": "0.00 -1.76 -1.71", "from_the_nearest_atom_with_the_most_spin_Å": 2.46, "neighbours": "4 C at 1.87 to 1.94 Å", "spin_on_each_atom": {"HSE06": 0.043, "DD-PBE0": 0.044, "r²SCAN": 0.04, "PBEsol": 0.045, "PBEsol on the mesh": 0.044}, "spin_in_its_sphere_in_HSE06": {"s": 0.005, "p": 0.002, "d": 0.014}, "isotropic_a_MHz": {"HSE06": -46.9, "DD-PBE0": -47.7, "r²SCAN": -46.1, "PBEsol": -49.6, "PBEsol on the mesh": -49.1}, "axial_b_MHz": {"HSE06": -1.9, "DD-PBE0": -1.83, "r²SCAN": -2.11, "PBEsol": -1.57, "PBEsol on the mesh": -1.59}, "principal_values_in_HSE06_MHz": [-50.7, -45.7, -44.4], "axis_of_b_in_HSE06": "0.00 -0.48 0.88"}, {"nucleus": "¹³C", "count": 3, "place_Å": "3.08 1.78 -2.28", "from_the_nearest_atom_with_the_most_spin_Å": 4.22, "neighbours": "4 Si at 1.88 to 1.90 Å", "spin_on_each_atom": {"HSE06": 0.025, "DD-PBE0": 0.025, "r²SCAN": 0.025, "PBEsol": 0.026, "PBEsol on the mesh": 0.027}, "spin_in_its_sphere_in_HSE06": {"s": 0.004, "p": 0.013}, "isotropic_a_MHz": {"HSE06": 24.7, "DD-PBE0": 24.9, "r²SCAN": 26.3, "PBEsol": 26.1, "PBEsol on the mesh": 27.6}, "core's_part_of_a_in_HSE06_MHz": -2.14, "axial_b_MHz": {"HSE06": 2.45, "DD-PBE0": 2.47, "r²SCAN": 2.46, "PBEsol": 2.48, "PBEsol on the mesh": 2.5}, "principal_values_in_HSE06_MHz": [29.6, 22.3, 22.2], "axis_of_b_in_HSE06": "0.72 0.42 -0.55"}, {"nucleus": "²⁹Si", "count": 3, "place_Å": "3.08 1.78 0.90", "from_the_nearest_atom_with_the_most_spin_Å": 3.67, "neighbours": "4 C at 1.87 to 2.02 Å", "spin_on_each_atom": {"HSE06": 0.018, "DD-PBE0": 0.018, "r²SCAN": 0.019, "PBEsol": 0.018, "PBEsol on the mesh": 0.018}, "spin_in_its_sphere_in_HSE06": {"s": 0.003, "p": 0.006, "d": 0.002}, "isotropic_a_MHz": {"HSE06": -22.1, "DD-PBE0": -22.7, "r²SCAN": -26.9, "PBEsol": -24.1, "PBEsol on the mesh": -21.4}, "axial_b_MHz": {"HSE06": -2.46, "DD-PBE0": -2.47, "r²SCAN": -2.62, "PBEsol": -2.37, "PBEsol on the mesh": -2.29}, "principal_values_in_HSE06_MHz": [-27.0, -19.9, -19.3], "axis_of_b_in_HSE06": "0.85 0.49 0.16"}, {"nucleus": "¹³C", "count": 3, "place_Å": "3.06 1.77 2.77", "from_the_nearest_atom_with_the_most_spin_Å": 4.49, "neighbours": "4 Si at 1.87 to 1.90 Å", "spin_on_each_atom": {"HSE06": 0.011, "DD-PBE0": 0.011, "r²SCAN": 0.011, "PBEsol": 0.012, "PBEsol on the mesh": 0.012}, "spin_in_its_sphere_in_HSE06": {"s": 0.002, "p": 0.005}, "isotropic_a_MHz": {"HSE06": 10.4, "DD-PBE0": 10.6, "r²SCAN": 11.4, "PBEsol": 11.3, "PBEsol on the mesh": 10.9}, "core's_part_of_a_in_HSE06_MHz": -0.8, "axial_b_MHz": {"HSE06": 1.01, "DD-PBE0": 1.03, "r²SCAN": 1.06, "PBEsol": 1.1, "PBEsol on the mesh": 1.09}, "principal_values_in_HSE06_MHz": [12.4, 9.46, 9.37], "axis_of_b_in_HSE06": "0.44 0.25 0.86"}, {"nucleus": "¹³C", "count": 3, "place_Å": "0.00 -1.65 0.23", "from_the_nearest_atom_with_the_most_spin_Å": 1.67, "neighbours": "1 B at 1.67 Å and 4 Si at 1.94 to 2.02 Å", "spin_on_each_atom": {"HSE06": 0.046, "DD-PBE0": 0.047, "r²SCAN": 0.043, "PBEsol": 0.05, "PBEsol on the mesh": 0.049}, "spin_in_its_sphere_in_HSE06": {"p": 0.014}, "isotropic_a_MHz": {"HSE06": 2.6, "DD-PBE0": 2.69, "r²SCAN": 8.46, "PBEsol": 3.05, "PBEsol on the mesh": 1.13}, "core's_part_of_a_in_HSE06_MHz": -3.22, "axial_b_MHz": {"HSE06": 4.52, "DD-PBE0": 4.5, "r²SCAN": 4.38, "PBEsol": 4.41, "PBEsol on the mesh": 4.34}, "principal_values_in_HSE06_MHz": [11.7, -2.08, -1.76], "axis_of_b_in_HSE06": "0.00 -0.01 1.00"}, {"nucleus": "¹³C", "count": 3, "place_Å": "0.00 1.80 -2.30", "from_the_nearest_atom_with_the_most_spin_Å": 2.92, "neighbours": "4 Si at 1.87 to 1.89 Å", "spin_on_each_atom": {"HSE06": 0.013, "DD-PBE0": 0.013, "r²SCAN": 0.014, "PBEsol": 0.013, "PBEsol on the mesh": 0.014}, "spin_in_its_sphere_in_HSE06": {"s": 0.001, "p": 0.004}, "isotropic_a_MHz": {"HSE06": 5.19, "DD-PBE0": 5.21, "r²SCAN": 7.27, "PBEsol": 5.13, "PBEsol on the mesh": 4.18}, "core's_part_of_a_in_HSE06_MHz": -0.71, "axial_b_MHz": {"HSE06": 1.43, "DD-PBE0": 1.39, "r²SCAN": 1.6, "PBEsol": 1.27, "PBEsol on the mesh": 1.4}, "principal_values_in_HSE06_MHz": [8.06, 3.78, 3.74], "axis_of_b_in_HSE06": "0.00 0.89 -0.45"}, {"nucleus": "²⁹Si", "count": 3, "place_Å": "0.00 3.57 -1.66", "from_the_nearest_atom_with_the_most_spin_Å": 3.93, "neighbours": "4 C at 1.88 to 1.91 Å", "spin_on_each_atom": {"HSE06": 0.004, "DD-PBE0": 0.004, "r²SCAN": 0.004, "PBEsol": 0.005, "PBEsol on the mesh": 0.004}, "spin_in_its_sphere_in_HSE06": {"s": 0.001, "d": 0.001}, "isotropic_a_MHz": {"HSE06": -6.79, "DD-PBE0": -7.16, "r²SCAN": -7.16, "PBEsol": -8.15, "PBEsol on the mesh": -7.31}, "axial_b_MHz": {"HSE06": -0.37, "DD-PBE0": -0.37, "r²SCAN": -0.39, "PBEsol": -0.36, "PBEsol on the mesh": -0.35}, "principal_values_in_HSE06_MHz": [-7.53, -6.52, -6.32], "axis_of_b_in_HSE06": "0.00 0.94 0.35"}], "agreement_between_methods": {"about": "Each is against HSE06. The overlap is 1 − Σ|s − s′|/Σ(|s| + |s′|) over all atoms, and is 1 where their spins are the same. The counts and the mean are over the shells above that have a principal value of 5 MHz or more in HSE06, and the mean is of the changes' sizes, in the principal value whose axis lies nearest to that of HSE06's largest.", "DD-PBE0": {"overlap_of_the_atoms'_spins": 0.98, "shells_with_the_same_sign_of_a": "8 of 8", "same_strongest_shell": true, "mean_change_in_the_largest_principal_value_percent": 2}, "r²SCAN": {"overlap_of_the_atoms'_spins": 0.97, "shells_with_the_same_sign_of_a": "8 of 8", "same_strongest_shell": true, "mean_change_in_the_largest_principal_value_percent": 16}, "PBEsol": {"overlap_of_the_atoms'_spins": 0.94, "shells_with_the_same_sign_of_a": "8 of 8", "same_strongest_shell": true, "mean_change_in_the_largest_principal_value_percent": 8}}, "host_crystal": {"space_group": "P6_3mc", "primitive_cell_Å": ["3.0779 0.0000 0.0000", "-1.5390 2.6655 0.0000", "0.0000 0.0000 10.0772"], "supercell_matrix": [[0, 4, 0], [2, -1, -1], [-5, -2, 0]], "nearest_image_Å": 12.3}, "run_times": ["a rough start in PBEsol or PBEsol+U, an HSE06 relaxation, and the couplings in HSE06 and then in the three other methods, and in PBEsol on a mesh, in VASP (161 atoms): 4,142 s on 16 vCPUs (AMD EPYC)."]}